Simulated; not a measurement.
{"formula": "CaPdSi", "space_group": "P2_13", "property": "relaxed structure and formation energy", "method": {"name": "r²SCAN", "program": "dft", "known_error": "On alloys and other crystals with few anions or none in our tests, it missed measured formation enthalpies by 0.05 eV per atom and volumes by 1.5% on average. Its competing phases and elements may have used any of our builds. Put on one zero, their energies agreed within 0.13 meV per atom in nine of ten, but about one magnetic run in fifty ended in another state."}, "notes": ["A learned potential took the relaxation's first steps, and DFT finished it. No distortion of lower symmetry was looked for, except any that an order of spins or orbitals brings, so the crystal may be unstable against one.", "The hull is built from a list of measured and predicted phases of these elements, in the same method. Most of those were relaxed by a learned potential and then loosely by DFT, which in a few left the potential's cell as it was.", "In our tests the cohesive energies of 22 transition metals missed by 0.4 eV per atom on average, and a compound carries its elements' errors in proportion.", "The states at the Fermi level are averaged over about 0.1 eV.", "The formation energy is relative to fcc Ca, fcc Pd (ferromagnetic in r²SCAN, unlike the real metal; the moments lower that metal by about 10 meV per Pd atom) and diamond Si."], "structure": {"cell": {"a": 6.351}, "sites": [["Ca", "4a", 0.1228, 0.1228, 0.1228], ["Pd", "4a", 0.4164, 0.4164, 0.4164], ["Si", "4a", 0.8283, 0.8283, 0.8283]], "relaxed_in": "r²SCAN", "before_relaxation": {"source": "a calculated one from the Alexandria database", "space_group": "P2_13", "cell": {"a": 6.384}, "sites": [["Ca", "4a", 0.1211, 0.1211, 0.1211], ["Pd", "4a", 0.4167, 0.4167, 0.4167], ["Si", "4a", 0.8256, 0.8256, 0.8256]]}}, "values": {"formation_energy_eV_per_atom": -0.783, "energy_above_hull_meV_per_atom": 44, "cohesive_energy_eV_per_atom": 4.4, "band_gap_eV": 0.0, "states_at_fermi_level_per_eV_per_atom": 0.22, "unenhanced_sommerfeld_coefficient_mJ_per_K2_per_mol_of_atoms": 0.51, "density_g_per_cm3": 4.53, "volume_Å3_per_atom": 21.35, "magnetic_order": "none", "dimensions_of_bonding": 3, "is_polar": false, "nearest_neighbours_Å": {"Pd–Si": 2.31, "Ca–Si": 3.16}, "neighbours": {"Ca": "4 Si (3 at 3.16 and 1 at 3.24 Å), 4 Pd (3 at 3.22 and 1 at 3.23 Å) and 6 Ca at 3.89 Å [3 more Pd at 3.68 Å]", "Pd": "3 Si at 2.31 Å and 4 Ca (3 at 3.22 and 1 at 3.23 Å)", "Si": "3 Pd at 2.31 Å and 4 Ca (3 at 3.16 and 1 at 3.24 Å) [3 more Ca at 3.73 Å]"}, "shortest_distances_of_other_pairs_Å": {"Pd–Pd": 3.96, "Si–Si": 3.98}, "lowest_mixture_of_other_formulas": [{"formula": "Ca4Pd4Si3", "space_group": "C2/c", "share_of_atoms": 0.489, "formation_energy_eV_per_atom": -0.845, "structure_is_from": "the Materials Project"}, {"formula": "Ca5Pd6Si6", "space_group": "Im-3m", "share_of_atoms": 0.378, "formation_energy_eV_per_atom": -0.836, "structure_is_by_analogy": true}, {"formula": "Ca2PdSi3", "space_group": "P6/mmm", "share_of_atoms": 0.133, "formation_energy_eV_per_atom": -0.733, "structure_is_by_analogy": true}], "energy_above_that_mixture_meV_per_atom": 44}, "notes_on_the_results": {"notes": ["Another structure of this formula, one from the Materials Project in space group P2_1/c, lies 37 meV per atom below the crystal. That structure has a formation energy of −0.820 eV per atom and 19.6 Å³ per atom, and is listed with 12 atoms in its primitive cell. On its own mesh of k-points, that structure's gap is zero in r²SCAN. The Materials Project or the COD lists a sample in that space group.", "The relaxed crystal is itself among the listed phases, one built by analogy with a form of CaPtSi.", "No lower state came from starting with parallel spins.", "Its electrons could fill whole bands, but these overlap the next by at least 1.19 eV."]}, "run_times": {"relaxation_and_ground_state": ["The learned potential PET-MAD, first guess at the structure, which DFT may not use (12 atoms): 11 s on 4 vCPUs (AMD EPYC).", "r²SCAN single point, 5 runs (12 atoms): from 8 s (128 k-points, light settings) to 25 s (432 k-points) on 4 vCPUs (Intel Xeon), summing to 76 s.", "r²SCAN relaxation (12 atoms, 128 k-points, 5 steps): 24 s on 4 vCPUs (Intel Xeon).", "r²SCAN single point with band energies (12 atoms, 250 k-points, bands at 60 k-points): 13 s on 16 vCPUs (Intel Xeon).", "Together these used 11 vCPU-minutes."]}}